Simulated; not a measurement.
{"formula": "ScAsO4", "space_group": "I4_1/amd", "property": "doping limits", "method": {"name": "r²SCAN supercells of the charged native defects, at one k-point, corrected for their size, and set against HSE06's band edges", "program": "VASP 6.6.1, with our DFT code for the band edges and the permittivity, and pydefect 0.10.1 for the correction", "known_error": "Where two crystals' limits differed by 0.75 eV or more, the one with the lower value had reached the higher measured carrier density in 26 of 26 p-type pairs, mostly against three oxides, and 36 of 47 n-type ones, and in wide gaps the limits can be too hopeful by 0.7 eV or more."}, "notes": ["The limits are from vacancies of Sc, As and O; the vacancy of a whole AsO₄ ion; interstitial Sc, As and O; the antisites O on Sc, O on As, Sc on O, As on O, As on Sc and Sc on As. Net charges are in brackets, with any spin. With its electrons paired, each is taken at its usual charges, or, if it has none, at growing charges of both signs, up to one that is too great for it, and beyond 4 only as far as its ions' full charges lead. Unpaired electrons are tried where one of those states has a level for them. A listed state needn't be the defect's stable one anywhere in the gap, and at a high charge may include carriers that the host traps beside it. No molecular ion was calculated as an interstitial. The supercell has 72 atoms, and its images lie 9.5 Å apart. There, at one mean-value k-point, away from Γ, VASP relaxed 94 defect structures with PBEsol, and then, with r²SCAN, each defect's best at each charge that it held. A relaxation stops, often at its first step in the second functional, once it is predicted to gain under 4 meV more in the first or 8 meV in the second, and that gain is counted. One that runs out of steps may have up to 50 meV left. The size correction (after Kumagai and Oba) uses a static permittivity of 11.9 to 14.4 by axis.", "A limit is the Fermi level at which the first of these native defects costs nothing, and says nothing of whether a dopant dissolves or is shallow.", "The remaining notes are on the crystal's structure and ground state.", "The gap in r²SCAN is typically 20 to 30% too narrow, by our tests."], "caution": "Some of these results are doubtful; see the notes after them.", "values": {"host_band_gap_eV": 6.0, "p_type_limit_above_valence_band_eV": 1.47, "n_type_limit_below_conduction_band_eV": 1.12, "growth_for_these_limits": "the best for each doping"}, "structure": {"origin_choice": 2, "cell": {"a": 6.725, "c": 6.119}, "sites": [["Sc", "4a", 0, 0.75, 0.125], ["As", "4b", 0, 0.25, 0.375], ["O", "16h", 0, 0.0631, 0.1918]], "relaxed_in": "r²SCAN", "starting_structure": "a calculated one from the Materials Project"}, "ground_state": {"method": "r²SCAN", "program": "our DFT code", "energy_above_hull_meV_per_atom": 0, "magnetic_order": "none"}, "notes_on_the_results": {"notes": ["Aligned by the mean electrostatic potential, HSE06's valence-band top lies 0.81 eV below r²SCAN's, and its conduction-band bottom 0.51 eV above r²SCAN's, whose gap is 4.69 eV with the supercell's settings. The chemical potentials are bounded by the crystal's competing phases, calculated in our DFT code with r²SCAN at 0 K, and by O₂ at 1000 K and 1 bar, with free energies from CODATA and the NIST-JANAF tables. Any lower form of its own formula is ignored.", "p-type limit: 1.47 eV, counted from the valence-band top into the gap. With the Fermi level there, the AsO₄ vacancy (3+) costs nothing. This is in the growth that favours p-type doping most, with chemical potentials, counted from the elements at 0 K, of −8.95 eV for Sc, −1.48 eV for As and −1.10 eV for O, in equilibrium with O₂ gas at 1000 K and 1 bar and solid As₂O₅ from the Materials Project.", "In that growth, with the Fermi level at the valence-band top, the formation energies, in the order in which the donors would pin it, are −4.41 eV for the AsO₄ vacancy (3+), −2.77 eV for the O vacancy (2+), −5.93 eV for As on O (5+), −5.20 eV for interstitial As (5+), −5.57 eV for As on O (6+, spin 1/2), −3.52 eV for As on O (4+, spin 1/2), −3.22 eV for interstitial As (4+, spin 1/2), −2.34 eV for interstitial Sc (3+), −3.75 eV for Sc on O (5+), −5.24 eV for As on O (7+), −1.40 eV for As on Sc (2+), −2.06 eV for interstitial As (3+), −1.68 eV for As on O (3+), −0.92 eV for Sc on O (4+, spin 1/2), −0.26 eV for Sc on O (3+), −0.06 eV for As on Sc (+, spin 1/2), 0.43 eV for the O vacancy (+, spin 1/2), 0.96 eV for interstitial As (2+, spin 1/2), 1.52 eV for interstitial Sc (2+, spin 1/2), 1.72 eV for As on O (2+, spin 1/2), 2.53 eV for Sc on O (2+, spin 1/2), 6.30 eV for O on As (3+, spin 1), 4.50 eV for As on O (+), 6.61 eV for Sc on O (+), 8.12 eV for O on As (+) and 9.41 eV for O on Sc (+, spin 1). Where a defect costs more at a greater charge, by these energies it never takes that charge with the Fermi level in the gap. For O on As (2+) there is only a rough estimate from PBEsol, by which it would pin the Fermi level later. Around the AsO₄ vacancy (3+), its 6 nearest Sc (at first 3.06 to 3.70 Å away) move about 0.2 Å outwards, and its 4 nearest As (at first 3.69 Å away) move about 0.1 Å inwards, counted from where the ion's middle was.", "n-type limit: 1.12 eV, counted from the conduction-band bottom into the gap. With the Fermi level there, the Sc vacancy (3−) costs nothing. This is in the growth that favours n-type doping most, with chemical potentials, counted from the elements at 0 K, of −6.62 eV for Sc, −0.14 eV for As and −2.02 eV for O, in equilibrium with solid Sc₂O₃ from the Materials Project and solid Sc₃As₅O₁₂ (structure by analogy). The limit depends on how stable solid Sc₃As₅O₁₂ really is, for which only a predicted structure was used.", "In that growth, with the Fermi level at the conduction-band bottom, the formation energies, in the order in which the acceptors would pin it, are −3.35 eV for the Sc vacancy (3−), −5.18 eV for the As vacancy (5−), −1.76 eV for interstitial O (2−), −1.59 eV for Sc on As (2−), −3.89 eV for O on Sc (5−), −2.12 eV for the As vacancy (4−, spin 1/2), −1.38 eV for O on Sc (4−, spin 1/2), −0.50 eV for O on As (5−), 0.95 eV for O on Sc (3−), 1.31 eV for O on As (4−, spin 1/2), 1.30 eV for As on O (3−), 1.50 eV for Sc on O (3−), 1.79 eV for the Sc vacancy (2−, spin 1/2), 3.08 eV for O on As (3−), 2.27 eV for As on O (2−, spin 1/2), 1.43 eV for interstitial O (−, spin 1/2), 3.22 eV for Sc on O (2−, spin 1/2), 3.77 eV for O on Sc (2−, spin 1/2), 2.72 eV for Sc on As (−, spin 1/2), 5.48 eV for O on As (2−, spin 1/2), 3.47 eV for As on O (−), 4.12 eV for Sc on O (−), 8.03 eV for O on Sc (−) and 8.74 eV for O on As (−). Around the Sc vacancy (3−), its 8 nearest O (at first 2.15 to 2.31 Å away) move by up to 0.3 Å outwards.", "HSE06 often falls short in a gap this wide. DD-RSH-CAM, a hybrid whose exact exchange follows the crystal's screening in r²SCAN, puts the band edges 7.7 eV apart, by our DFT code and without spin–orbit coupling. In oxides that is often 0.5 eV or more too wide. With its edges in place of HSE06's, the same defects would give a p-type limit of 2.55 eV and an n-type limit of 1.72 eV. In our tests on four oxides and nitrides, published n-type limits lay within about 0.2 eV of DD-RSH-CAM's, and three p-type ones between the two hybrids'.", "O on Sc (3+), O on Sc (2+) and O on As (4+) are left out, since each doesn't hold that charge here, and takes electrons from the valence band or from distant atoms. O on As (7−) and O on As (6−) are left out, since each doesn't hold that charge here, and gives electrons to the conduction band or to distant atoms. Whether a defect holds a charge was tested only in PBEsol or r²SCAN, so a state that is left out might be held with the Fermi level between r²SCAN's band edge and HSE06's. A hole or an electron in a wide orbital that is made of a band's own states is taken to move with that band's edge from r²SCAN to HSE06. The formation energies above include that change, which is 0.81 eV for O on Sc (+, spin 1) and 0.81 eV for the Sc vacancy (2−, spin 1/2)."]}, "run_times": {"this_property": ["Our DFT code, r²SCAN single point (12 atoms, 4×4×4 k-mesh): 9 s on 4 vCPUs (Intel Xeon Platinum 8488C).", "Our DFT code, HSE06 single point with band energies (12 atoms, 32 k-points, bands at 1 k-point): 15 s on 16 vCPUs (AMD EPYC).", "Our DFT code, r²SCAN single point with band energies (12 atoms, 5×5×5 k-mesh, bands at 4 k-points): 7 s on 4 vCPUs (AMD EPYC).", "Our DFT code, r²SCAN DFPT Γ-point phonons, permittivity and Born charges with their ground state (12 atoms, 4×4×4 k-mesh, further k-points of its own for the field's response): 42 s on 4 vCPUs (Intel Xeon 6975P-C).", "pydefect, finite-size charge corrections, 147 runs: 2 to 4 s each on 4 vCPUs, summing to 5.5 min.", "Our DFT code, r²SCAN DFPT permittivity and Born charges with their ground state (12 atoms, 4×4×4 k-mesh, further k-points of its own for the field's response): 18 s on 4 vCPUs (AMD EPYC).", "Our DFT code, RPA@r²SCAN dielectric matrix at one q-point with its ground state (12 atoms, 4 k-points, 1,242 empty bands, 150 eV screening cutoff): 17 s on 16 vCPUs (AMD EPYC).", "Our DFT code, DD-RSH-CAM single point (12 atoms, 32 k-points): 13 s on 16 vCPUs (AMD EPYC).", "Our DFT code, DD-RSH-CAM's screened stand-in single point with band energies (12 atoms, 32 k-points, bands at 1 k-point): 22 s on 16 vCPUs (AMD EPYC).", "Its runs, timed or not, include those on the perfect crystal, and any on an element, but not those behind its hull of competing phases."]}}